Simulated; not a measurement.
{"formula": "Y6PtSe3S2", "space_group": "C2/m", "property": "Bader charges", "method": {"name": "r²SCAN, with Bader's analysis of the density", "program": "our DFT code", "known_error": "In our tests on over 100 crystals, our DFT code's and VASP's mean charges of an element differed by 0.01 e in the median, and by about 0.3 e at most, in perchlorates, where our DFT code's match a calculation with all the electrons."}, "notes": ["A Bader charge is not an oxidation state: in a salt it's usually smaller, and in an alloy it also counts how the atoms share the space.", "Our own script averages the atoms' charges, and gives any maximum of the density on a bond between two like atoms of a non-metal or metalloid to those atoms.", "Electrons between the atoms, as in an electride, count as an atom's unless the density has a maximum there.", "The values leave out spin–orbit coupling."], "structure": {"cell": {"a": 17.741, "b": 3.974, "c": 8.176, "beta": 103.77}, "sites": [["Y", "4i", 0.1635, 0, 0.0931], ["Y", "4i", 0.1702, 0, 0.5724], ["Y", "4i", 0.4974, 0, 0.7639], ["Pt", "2a", 0, 0, 0], ["Se", "2c", 0, 0, 0.5], ["Se", "4i", 0.3306, 0, 0.1697], ["S", "4i", 0.3309, 0, 0.6627]], "relaxed_in": "r²SCAN", "starting_structure": "a calculated one from the Alexandria database"}, "values": {"mean_charges_e": {"Y": 1.76, "Pt": -2.48, "Se": -1.55, "S": -1.71}, "mean_basin_volumes_Å3": {"Y": 15.6, "Pt": 35.0, "Se": 31.8, "S": 27.9}}, "ground_state": {"method": "r²SCAN", "program": "our DFT code", "energy_above_hull_meV_per_atom": 14, "magnetic_order": "none"}, "run_times": {"this_property": ["Our DFT code, r²SCAN single point with Bader charges (12 atoms, 405 k-points): 19 s on 16 vCPUs (AMD EPYC)."]}}